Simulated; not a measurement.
{"formula": "C8H11N5O4", "space_group": "P-1", "property": "effective masses", "method": {"name": "r²SCAN+rVV10 without spin–orbit coupling or phonons, as the bare bands' conductivity masses, averaged over each edge's carriers at 300 K", "program": "The DFT code and BoltzTraP2 26.3.1"}, "notes": ["A carrier's mass is the harmonic mean over directions.", "The distance to the next band is the least at one k-point, among the states within 0.1 eV of the edge.", "A density-of-states mass gives the effective density of states at 300 K, and can lie under the conductivity mass where a band isn't parabolic.", "Values are capped at 50 mₑ. A heavier mass is only rough, and the interpolation's noise can make it far too light.", "Coordinates of k are in the reciprocal axes of the conventional cell.", "The remaining notes are on the crystal's structure and ground state.", "In a crystal of molecules, the gap in r²SCAN+rVV10 was typically 35 to 45% narrower than by G₀W₀ in our tests."], "values": {"electron_mass_mₑ": 8.3, "electron_masses_by_direction_mₑ": {"at 27° from the normal to the bc plane": 4.5, "at 2° from [11−1]": 8.5, "at 12° from [011]": "over 50"}, "electron_density_of_states_mass_mₑ": 8.7, "effective_density_of_conduction_states_at_300_K_per_cm3": 6.5e+20, "conduction_bottom_at": "near k = (0.02, 0.25, 0.21)", "distance_to_the_next_conduction_band_eV": 0.0, "hole_mass_mₑ": 30, "hole_masses_by_direction_mₑ": {"at 5° from b": 15, "at 6° from the normal to the bc plane": "over 50", "at 7° from c": "over 50"}, "hole_density_of_states_mass_mₑ": 16, "effective_density_of_valence_states_at_300_K_per_cm3": 1.7e+21, "valence_top_at": "zone-boundary point k = (0.5, 0.5, −0.5)", "distance_to_the_next_valence_band_eV": 0.0}, "structure": {"cell": {"a": 6.954, "b": 8.035, "c": 9.047, "alpha": 97.55, "beta": 99.72, "gamma": 94.16}, "sites": [["C", "2i", -0.0099, 0.0799, 0.189], ["C", "2i", 0.0827, 0.7596, 0.8519], ["C", "2i", 0.0931, 0.0473, 0.3193], ["C", "2i", 0.1592, 0.1557, 0.4673], ["C", "2i", 0.3071, 0.3386, 0.9711], ["C", "2i", 0.3305, 0.6209, 0.3312], ["C", "2i", 0.3544, 0.4705, 0.2245], ["C", "2i", 0.4493, 0.2099, 0.1652], ["H", "2i", 0.0405, 0.0239, 0.9033], ["H", "2i", 0.0111, 0.3334, 0.3941], ["H", "2i", 0.138, 0.9211, 0.321], ["H", "2i", 0.1836, 0.4507, 0.7928], ["H", "2i", 0.1757, 0.6218, 0.3405], ["H", "2i", 0.2264, 0.5812, 0.0388], ["H", "2i", 0.2604, 0.2491, 0.7456], ["H", "2i", 0.4166, 0.6177, 0.4429], ["H", "2i", 0.3744, 0.736, 0.2883], ["H", "2i", 0.4176, 0.9232, 0.6769], ["H", "2i", 0.4508, 0.0216, 0.8654], ["O", "2i", 0.0821, 0.6357, 0.7479], ["O", "2i", 0.0948, 0.3036, 0.4938], ["O", "2i", 0.1403, 0.7546, 0.99], ["O", "2i", 0.2697, 0.1009, 0.5674], ["N", "2i", 0.2442, 0.3458, 0.8266], ["N", "2i", 0.2884, 0.4738, 0.0751], ["N", "2i", 0.389, 0.2046, 0.0152], ["N", "2i", 0.4342, 0.3413, 0.2737], ["N", "2i", 0.4702, 0.9223, 0.7879]], "relaxed_in": "r²SCAN+rVV10", "starting_structure": "a measured one from the Crystallography Open Database"}, "ground_state": {"method": "r²SCAN+rVV10", "program": "dft", "energy_above_hull_meV_per_atom": 133, "magnetic_order": "none"}, "notes_on_the_results": {"notes": ["Electrons, whose edge lies at a point near k = (0.02, 0.25, 0.21): 4.47 mₑ at 27° from the normal to the bc plane, 8.48 at 2° from [11−1] and 53 at 12° from [011], with a harmonic mean of 8.32. Their density-of-states mass, with all bands and valleys, is 8.74 mₑ. At the edge's own wavevector, the next band lies 0.12 eV higher. Among the states within 0.1 eV of the edge, that vertical distance falls to zero.", "Holes, whose edge lies at the zone-boundary point k = (0.5, 0.5, −0.5): 14.8 mₑ at 5° from b, 52 at 6° from the normal to the bc plane and 82 at 7° from c, with a harmonic mean of 30.2. Their density-of-states mass, with all bands and valleys, is 16.3 mₑ. At the edge's own wavevector, the next band lies 0.09 eV lower. Among the states within 0.1 eV of the edge, that vertical distance falls to zero.", "The remaining notes are on the crystal's structure and ground state.", "Its volume ends 8% smaller than in the measured structure from which it began. The calculation leaves out thermal and zero-point expansion."], "on_the_method": {"known_error": "We have no test on crystals of molecules or on bands as narrow as its electrons' and holes', whose masses depend strongly on the functional, and whose real carriers often hop as small polarons."}}, "run_times": {"this_property": ["r²SCAN+rVV10 single point with band energies, 6 runs (56 atoms, 24 k-points): from 5 s (bands at 2 k-points) to 36 s (bands at 300 k-points) on 16 vCPUs (AMD EPYC), summing to 2.1 min.", "BoltzTraP2, band interpolation and Boltzmann transport (56 atoms, 13 bands, 362 irreducible k-points): 6 s on 4 vCPUs (AMD EPYC).", "Together these used 35 vCPU-minutes."]}}